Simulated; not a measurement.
{"formula": "Pt3AuB", "space_group": "C2/m", "property": "plasma frequency and Fermi velocity", "method": {"name": "r²SCAN", "program": "The DFT code and BoltzTraP2 26.3.1", "known_error": "In our tests on 28 metals, its plasma frequencies missed the measured ones by 13% in the median and were mostly too high, most of all in the magnets Fe and FeSn, at 1.7 and 2.6 times the measured."}, "notes": ["BoltzTraP2 interpolated the bands from 1080 irreducible k-points. The sums over the Fermi surface are at 300 K, without spin–orbit coupling. The plasma frequency is Drude's, unscreened. All electrons are taken to have one mean free path λ, which isn't calculated. Correlations that make electrons heavier are left out."], "structure": {"cell": {"a": 9.714, "b": 5.66, "c": 5.535, "beta": 107.2}, "sites": [["Pt", "4i", 0.0447, 0, 0.268], ["Pt", "8j", 0.2059, 0.2472, 0.7311], ["Au", "4i", 0.456, 0, 0.7331], ["B", "4i", 0.1687, 0, 0.0013]], "relaxed_in": "r²SCAN", "starting_structure": "a calculated one from the Alexandria database"}, "values": {"plasma_frequency_eV": 5.69, "rms_fermi_velocity_1e5_m_per_s": 7.66, "resistivity_times_mean_free_path_1e-16_ohm_m2": 12.4, "lowest_plasma_frequency_eV": 5.08, "highest_plasma_frequency_eV": 6.22, "resistivity_times_mean_free_path_along_best_axis_1e-16_ohm_m2": 10.5, "resistivity_times_mean_free_path_along_worst_axis_1e-16_ohm_m2": 15.2}, "ground_state": {"method": "r²SCAN", "program": "dft", "energy_above_hull_meV_per_atom": 0, "magnetic_order": "none"}, "notes_on_the_results": {"notes": ["The plasma frequency is 6.22 eV at 2° from the normal to the bc plane, 5.72 along b and 5.08 at 2° from c, with a root mean square of 5.69. On their own k-mesh, these sums have 0.31 states per eV and atom at the Fermi level.", "The resistivity times λ is 10.5 × 10⁻¹⁶ Ω m² normal to the bc plane, 12.3 along b and 15.2 along c, with a harmonic mean of 12.4."]}, "run_times": {"this_property": ["r²SCAN single point with band energies, 5 runs (10 atoms, 336 k-points): from 14 s (bands at 152 k-points) to 32 s (bands at 1,080 k-points) on 16 vCPUs (AMD EPYC), summing to 1.8 min.", "BoltzTraP2, band interpolation and Boltzmann transport, 3 runs (10 atoms, 6 bands): from 10 s (152 irreducible k-points) to 16 s (1,080 irreducible k-points) on 4 vCPUs (AMD EPYC), summing to 38 s.", "Together these used 31 vCPU-minutes."]}}